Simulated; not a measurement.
{"formula": "YMg4Al2", "space_group": "Cmmm", "property": "optical response and colour of a metal", "method": {"name": "r²SCAN", "program": "dft", "known_error": "In our tests on 21 metals, its reflectance near 633 nm missed the measured one by 4 percentage points in the median, but by 19 to 28 in copper, TiN and AuAl₂, and in an earlier test by 38 in VN."}, "notes": ["The spectrum is that of independent particles, without local fields or spin–orbit coupling. The free electrons' damping isn't calculated, but taken as 0.1 eV. The transitions between bands are smeared by 0.1 eV, and their lifetimes, which would smooth peaks and dips, are left out.", "A reflectance is a flat surface's at normal incidence, and the colour is that of its mirror reflection in daylight. They and ε are means over polarisations. The film is free-standing and has that mean ε, and the sunlight is AM1.5G. The sphere is far smaller than the wavelength, and a value for a range is a mean over photon energy.", "The lowest plasmon is taken as the first energy at which ε₁ rises through zero with an ε₂ under 2, or under 5 if that zero is sharp. The strongest peak of energy loss can lie far higher. Over 8 eV ε₁ often grazes zero, so the plasmon can be many eV wide, and another zero could have counted. Its energy hasn't been tested against measurement."], "values": {"unscreened_plasma_energy_of_free_electrons_eV": 5.09, "least_unscreened_plasma_energy_over_polarisations_eV": 4.99, "polarisation_of_plasmon_and_onset": "none, as they are those of the mean ε", "lowest_plasmon_eV": 12.3, "interband_onset_eV": null, "reflectance_percent": {"450 nm": 70, "550 nm": 66, "633 nm": 69, "650 nm": 69}, "permittivity_at_633_nm": {"ε1": -14, "ε2": 26}, "interband_ε2": {"0.5 eV": 49, "0.75 eV": 40, "1 eV": 37, "1.25 eV": 33, "1.5 eV": 34, "2 eV": 25, "3 eV": 12, "5 eV": 3.1}, "plasmonic_quality_−ε1/ε2_at_633_nm": 0.51, "colour_CIELAB": {"L*": 85, "a*": 2, "b*": -2, "C*": 3}, "sunlight_absorbed_by_an_opaque_piece_percent": 32, "daylight_through_a_10_nm_film_percent": 17, "width_of_hyperbolic_range_eV": 0.0, "absorption_of_a_small_sphere_in_water_um2_per_um3": {"400 to 700 nm": 11, "700 to 1350 nm": 4.1}, "mean_interband_ε2_from_800_to_2500_nm": 38}, "structure": {"cell": {"a": 4.343, "b": 16.729, "c": 4.331}, "sites": [["Y", "2a", 0, 0, 0], ["Mg", "4i", 0, 0.3198, 0], ["Mg", "4j", 0, 0.1794, 0.5], ["Al", "4j", 0, 0.4263, 0.5]], "relaxed_in": "r²SCAN", "starting_structure": "a guess, made by putting other elements into a known structure and scaling its cell"}, "ground_state": {"method": "r²SCAN", "program": "dft", "energy_above_hull_meV_per_atom": 112, "magnetic_order": "none"}, "notes_on_the_results": {"notes": ["The free electrons' plasma energy is 5.09 eV (5.0 along a, 5.2 along b and 5.1 along c). With the transitions between bands, the lowest plasmon lies at 12.30 eV, where the mean ε₁ rises through zero and ε₂, with the free electrons' part, is 0.08.", "The mean ε₂ of the transitions between bands is already over 1 at 0.3 eV, the lowest energy that is looked at, so no onset is given. A clear window, in which it stays under 1 just above the plasmon, is looked for only where the plasmon lies under 5 eV.", "At 633 nm, depending on the polarisation, it reflects 65% along a, 70% along b and 71% along c, a contrast of 6 points.", "The absorption of a small sphere of it in water has no strong, clear peak between 0.5 and 5 eV, but rises to 148 μm² per μm³ by 5 eV. The sphere's plasmon needs ε₁ near −3.5 and a small ε₂."]}, "run_times": {"this_property": ["r²SCAN single point with independent-particle optics (7 atoms, 384 k-points, 192-point k-mesh for the optics, 80 bands, k·p interpolation between the k-points): 65 s on 4 vCPUs (AMD EPYC)."]}}